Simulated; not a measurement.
{"formula": "Y7Ru2Bi2", "space_group": "Imm2", "property": "Bader charges", "method": {"name": "r²SCAN, with Bader's analysis of the density", "program": "our DFT code", "known_error": "In our tests on over 100 crystals, our DFT code's and VASP's mean charges of an element differed by 0.01 e in the median, and by about 0.3 e at most, in perchlorates, where our DFT code's match a calculation with all the electrons."}, "notes": ["Sites are numbered by element in the order of the structure's list, and are given only where an element's atoms differ by 0.05 e or more.", "A Bader charge is not an oxidation state: in a salt it's usually smaller, and in an alloy it also counts how the atoms share the space.", "Our own script averages the atoms' charges, and gives any maximum of the density on a bond between two like atoms of a non-metal or metalloid to those atoms.", "Electrons between the atoms, as in an electride, count as an atom's unless the density has a maximum there.", "The values leave out spin–orbit coupling.", "The remaining notes are on the crystal's structure and ground state.", "r²SCAN can give a metal moments that are too large, or that the real one lacks, and can choose the wrong order."], "values": {"mean_charges_e": {"Y": 1.38, "Ru": -2.94, "Bi": -1.91}, "charges_of_unlike_sites_e": {"Y1": 1.35, "Y2": 1.49, "Y3": 1.24, "Y4": 1.44, "Bi1": -1.83, "Bi2": -1.98}, "mean_basin_volumes_Å3": {"Y": 19.4, "Ru": 40.1, "Bi": 43.6}}, "structure": {"cell": {"a": 4.059, "b": 15.873, "c": 9.402}, "sites": [["Y", "2a", 0, 0, 0], ["Y", "4d", 0, 0.1305, 0.4122], ["Y", "4d", 0, 0.314, 0.6181], ["Y", "4d", 0, 0.3511, 0.257], ["Ru", "4d", 0, 0.2415, 0.9301], ["Bi", "2a", 0, 0, 0.6668], ["Bi", "2b", 0, 0.5, 0.7561]], "relaxed_in": "r²SCAN", "starting_structure": "a calculated one from the Alexandria database"}, "ground_state": {"method": "r²SCAN", "program": "our DFT code", "energy_above_hull_meV_per_atom": 82, "magnetic_order": "antiferromagnetic"}, "run_times": {"this_property": ["Our DFT code, r²SCAN single point with Bader charges (22 atoms, 144 k-points, spin-polarised): 2.4 min on 16 vCPUs (AMD EPYC)."]}}